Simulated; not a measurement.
{"formula": "YbMgAu", "space_group": "Pnma", "property": "plasma frequency and Fermi velocity", "method": {"name": "r²SCAN", "program": "The DFT code and BoltzTraP2 26.3.1", "known_error": "In our tests on 28 metals, its plasma frequencies missed the measured ones by 13% in the median and were mostly too high, most of all in the magnets Fe and FeSn, at 1.7 and 2.6 times the measured."}, "notes": ["BoltzTraP2 interpolated the bands from 2280 irreducible k-points. The sums over the Fermi surface are at 300 K, without spin–orbit coupling. The plasma frequency is Drude's, unscreened. All electrons are taken to have one mean free path λ, which isn't calculated. Correlations that make electrons heavier are left out.", "The remaining notes are on the crystal's structure and ground state.", "r²SCAN binds trivalent Yb too weakly, by about 0.6 eV for each Yb atom beyond its usual error, and divalent YbCl₂ by 0.4, in our tests against measurement. It also puts Yb's filled 4f levels too high, which narrows the gap of a compound of divalent Yb or closes it."], "caution": "The crystal's structure or ground state is in some doubt; see the notes after the results.", "values": {"plasma_frequency_eV": 3.53, "rms_fermi_velocity_1e5_m_per_s": 3.88, "resistivity_times_mean_free_path_1e-16_ohm_m2": 16.5, "lowest_plasma_frequency_eV": 2.95, "highest_plasma_frequency_eV": 4.08, "resistivity_times_mean_free_path_along_best_axis_1e-16_ohm_m2": 12.4, "resistivity_times_mean_free_path_along_worst_axis_1e-16_ohm_m2": 23.2}, "structure": {"cell": {"a": 7.271, "b": 4.344, "c": 8.634}, "sites": [["Yb", "4c", 0.0379, 0.25, 0.1744], ["Mg", "4c", 0.1369, 0.25, 0.5597], ["Au", "4c", 0.2591, 0.25, 0.8713]], "relaxed_in": "r²SCAN", "starting_structure": "a measured one from the Crystallography Open Database"}, "ground_state": {"method": "r²SCAN", "program": "dft", "energy_above_hull_meV_per_atom": 0, "magnetic_order": "none"}, "notes_on_the_results": {"notes": ["The plasma frequency is 4.08 eV along b, 3.48 along a and 2.95 along c, with a root mean square of 3.53. On their own k-mesh, these sums have 0.72 states per eV and atom at the Fermi level.", "The resistivity times λ is 12.4 × 10⁻¹⁶ Ω m² along b, 17.4 along a and 23.2 along c, with a harmonic mean of 16.5.", "The remaining notes are on the crystal's structure and ground state.", "Learned potentials relaxed some other structures of this formula and put them higher, and DFT didn't calculate them, so one may still be lower.", "Spin–orbit coupling takes the ground state's density of states at the Fermi level from 0.74 to 1.41 per eV per atom. So large a change may come from a sharp peak, and is then unreliable."]}, "run_times": {"this_property": ["r²SCAN single point with band energies, 13 runs (12 atoms, 168 k-points): from 18 s (bands at 60 k-points) to 71 s (bands at 570 k-points) on 16 vCPUs (AMD EPYC), summing to 10 min.", "BoltzTraP2, band interpolation and Boltzmann transport, 5 runs (12 atoms, 35 bands): from 10 s (60 irreducible k-points) to 67 s (2,280 irreducible k-points) on 4 vCPUs (AMD EPYC), summing to 2.4 min.", "Together these used 2.8 vCPU-hours."]}}